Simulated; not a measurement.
{"formula": "Sr3Ga2O6", "space_group": "I4/mmm", "property": "effective masses", "method": {"name": "r²SCAN without spin–orbit coupling or phonons, as the bare bands' conductivity masses, averaged over each edge's carriers at 300 K", "program": "The DFT code and BoltzTraP2 26.3.1", "known_error": "In our tests against HSE06 with spin–orbit coupling, r²SCAN's mean masses were 8% off for the electrons of 12 semiconductors and 13% off for the holes of nine, which were mostly too light."}, "notes": ["A carrier's mass is the harmonic mean over directions.", "The distance to the next band is the least at one k-point, among the states within 0.1 eV of the edge.", "Values are capped at 50 mₑ. A heavier mass is only rough, and the interpolation's noise can make it far too light.", "Coordinates of k are in the reciprocal axes of the conventional cell.", "The remaining notes are on the crystal's structure and ground state.", "The gap in r²SCAN is typically 20 to 30% too narrow, by our tests."], "values": {"electron_mass_mₑ": 0.41, "electron_masses_by_direction_mₑ": {"in the ab plane": 0.32, "along c": 0.89}, "electron_density_of_states_mass_mₑ": 0.43, "effective_density_of_conduction_states_at_300_K_per_cm3": 7.1e+18, "conduction_bottom_at": "Γ", "distance_to_the_next_conduction_band_eV": 1.56, "hole_mass_mₑ": 1.2, "hole_masses_by_direction_mₑ": {"in the ab plane": 0.83, "along c": "over 50"}, "hole_density_of_states_mass_mₑ": 2.3, "effective_density_of_valence_states_at_300_K_per_cm3": 8.5e+19, "valence_top_at": "zone-boundary point k = (0.5, 0.5, 0.5)", "distance_to_the_next_valence_band_eV": 0.08}, "structure": {"cell": {"a": 3.851, "c": 20.17}, "sites": [["Sr", "2a", 0, 0, 0], ["Sr", "4e", 0, 0, 0.1817], ["Ga", "4e", 0, 0, 0.3961], ["O", "4e", 0, 0, 0.3037], ["O", "8g", 0, 0.5, 0.0845]], "relaxed_in": "r²SCAN", "starting_structure": "a calculated one from the Open Quantum Materials Database"}, "ground_state": {"method": "r²SCAN", "program": "dft", "energy_above_hull_meV_per_atom": 16, "magnetic_order": "none"}, "notes_on_the_results": {"notes": ["Holes, whose edge lies at the zone-boundary point k = (0.5, 0.5, 0.5): 0.83 mₑ in the ab plane and 54000 along c, with a harmonic mean of 1.24. Their density-of-states mass, with all bands and valleys, is 2.26 mₑ. At the edge's own wavevector, the next band lies 0.12 eV lower. Among the states within 0.1 eV of the edge, that vertical distance falls to about 0.08 eV."]}, "run_times": {"this_property": ["r²SCAN single point with band energies, 4 runs (11 atoms, 72 k-points): from 5 s (bands at 1 k-point) to 24 s (bands at 139 k-points) on 4 vCPUs (Intel Xeon), summing to 58 s.", "r²SCAN single point with band energies, 3 runs (11 atoms, 72 k-points): from 5 s (bands at 320 k-points) to 8 s (bands at 183 k-points) on 16 vCPUs, summing to 19 s.", "BoltzTraP2, band interpolation and Boltzmann transport (11 atoms, 3 bands, 381 irreducible k-points): 21 s on 4 vCPUs (AMD EPYC).", "Together these used 10 vCPU-minutes."]}}